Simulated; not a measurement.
{"formula": "Mg3Rh2Ga9", "space_group": "Immm", "property": "plasma frequency and Fermi velocity", "method": {"name": "r²SCAN", "program": "The DFT code and BoltzTraP2 26.3.1", "known_error": "In our tests on 28 metals, its plasma frequencies missed the measured ones by 13% in the median and were mostly too high, most of all in the magnets Fe and FeSn, at 1.7 and 2.6 times the measured."}, "notes": ["BoltzTraP2 interpolated the bands from 2900 irreducible k-points. The sums over the Fermi surface are at 300 K, without spin–orbit coupling. The plasma frequency is Drude's, unscreened. All electrons are taken to have one mean free path λ, which isn't calculated. Correlations that make electrons heavier are left out."], "values": {"plasma_frequency_eV": 4.66, "rms_fermi_velocity_1e5_m_per_s": 7.15, "resistivity_times_mean_free_path_1e-16_ohm_m2": 17.6, "lowest_plasma_frequency_eV": 3.52, "highest_plasma_frequency_eV": 6.09, "resistivity_times_mean_free_path_along_best_axis_1e-16_ohm_m2": 10.6, "resistivity_times_mean_free_path_along_worst_axis_1e-16_ohm_m2": 28.4}, "structure": {"cell": {"a": 4.1, "b": 9.728, "c": 11.659}, "sites": [["Mg", "2a", 0, 0, 0], ["Mg", "4i", 0, 0, 0.2977], ["Rh", "4h", 0, 0.1593, 0.5], ["Ga", "2d", 0.5, 0, 0.5], ["Ga", "8l", 0, 0.287, 0.139], ["Ga", "8l", 0, 0.369, 0.3562]], "relaxed_in": "r²SCAN", "starting_structure": "a calculated one from the Alexandria database"}, "ground_state": {"method": "r²SCAN", "program": "dft", "energy_above_hull_meV_per_atom": 43, "magnetic_order": "none"}, "notes_on_the_results": {"notes": ["The plasma frequency is 6.09 eV along a, 3.97 along c and 3.52 along b, with a root mean square of 4.66. On their own k-mesh, these sums have 0.27 states per eV and atom at the Fermi level.", "The resistivity times λ is 10.6 × 10⁻¹⁶ Ω m² along a, 24.7 along c and 28.4 along b, with a harmonic mean of 17.6."]}, "run_times": {"this_property": ["r²SCAN single point with band energies, 10 runs (14 atoms, 192 k-points): from 11 s (bands at 64 k-points) to 59 s (bands at 1,450 k-points) on 16 vCPUs, summing to 5.1 min.", "BoltzTraP2, band interpolation and Boltzmann transport, 5 runs (14 atoms, 8 bands): from 6 s (64 irreducible k-points) to 65 s (2,900 irreducible k-points) on 4 vCPUs (AMD EPYC), summing to 1.7 min.", "Together these used 89 vCPU-minutes."]}}